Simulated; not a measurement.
{"formula": "ZnV3O8", "space_group": "Iba2", "property": "magnetic ordering temperature, exchange couplings and magnons", "method": {"name": "r²SCAN+U (U = 1 eV on V) fit to collinear orders' energies, with a classical Monte Carlo", "program": "The DFT code and UppASD 6.0.2", "known_error": "On oxides and fluorides with a U it was mostly too low, and came within a quarter of the measured ordering temperature for 7 of 9 in our first test but only 1 of 11 in a second, where it gave 0.1 to 2 times the measured one, and it was far too high for a ferromagnetic iodide."}, "notes": ["These values belong to the calculated collinear order, which may well not be the real one, and another order would have others.", "The couplings are from the energies of collinear orders, with the relaxed crystal held. 13 runs were made, in cells of up to 96 atoms. The k-meshes have 8 to 16 points.", "The Curie–Weiss temperature is much rougher than an ordering temperature, and can have the wrong sign where couplings compete.", "A coupling's neighbours are the number of such pairs that an atom of its first site has, on average.", "With the same couplings, quantum spins S would have mean-field and Curie–Weiss temperatures (S + 1)/S times as large as these classical ones.", "With a U the couplings and magnons may still be too strong. Classical spins order too low, which can hide that in the temperature.", "An element's sites are numbered as they come in the structure.", "The remaining notes are on the crystal's structure and ground state.", "r²SCAN+U can choose the wrong magnetic order, or give one to a crystal that really has none.", "A U can give moments to a compound with one d electron that really has none, as it does the metal SrVO₃, and VO₂, whose ions really pair."], "caution": "The crystal's structure or ground state is in some doubt; see the notes after the results.", "structure": {"cell": {"a": 9.83, "b": 14.3, "c": 8.417}, "sites": [["Zn", "8c", 0.1724, 0.1561, 0], ["V", "8c", 0.0561, 0.298, 0.6944], ["V", "8c", 0.1593, 0.1506, 0.3836], ["V", "8c", 0.1677, 0.4777, 0.189], ["O", "8c", 0.0106, 0.1105, 0.4358], ["O", "8c", 0.0179, 0.4203, 0.6838], ["O", "8c", 0.0877, 0.2335, 0.2044], ["O", "8c", 0.1451, 0.2623, 0.5319], ["O", "8c", 0.1508, 0.2733, 0.8568], ["O", "8c", 0.2277, 0.4232, 0.0289], ["O", "8c", 0.2247, 0.0815, 0.1997], ["O", "8c", 0.2176, 0.4197, 0.3449]], "relaxed_in": "r²SCAN+U (U = 1 eV on V)", "starting_structure": "a measured one from the Crystallography Open Database"}, "values": {"curie_temperature_K": 2.8, "mean_field_temperature_K": 4.5, "curie_weiss_temperature_K": 4.5, "model_keeps_the_order": true, "magnon_bandwidth_meV": 4.6, "spin_wave_stiffness_meV_Å2": 7.8, "exchange_stiffness_pJ_per_m": 0.02, "mean_spins_with_what_they_induce_μB": {"V2": 1.0}, "chief_couplings": [{"pair": "V2–V2", "distance_Å": 5.25, "neighbours": 2, "J_meV": 0.31}, {"pair": "V2–V2", "distance_Å": 5.38, "neighbours": 2, "J_meV": 0.1}, {"pair": "V2–V2", "distance_Å": 5.68, "neighbours": 2, "J_meV": -0.02}, {"pair": "V2–V2", "distance_Å": 6.02, "neighbours": 2, "J_meV": 0.17}, {"pair": "V2–V2", "distance_Å": 7.37, "neighbours": 2, "J_meV": 0.02}]}, "ground_state": {"method": "r²SCAN+U", "program": "dft", "energy_above_hull_meV_per_atom": 0, "magnetic_order": "ferromagnetic", "kind_of_order_is_decided_in_this_method": false}, "notes_on_the_results": {"notes": ["They are fitted to E = −Σ J e·e over pairs of unit vectors, so a positive J favours parallel spins. There are 7 couplings, out to 7.9 Å, which take in those of longer bonds. Of the couplings, 2 are too small to tell from none, and taken as none. The fit misses the energies by 0.01 meV per spin, where those energies span 1.2 meV per spin.", "All of one atom's couplings add up to: V2 +1.15 meV.", "In the model this order is stable against every small turn, so no spiral, canting or other order lies lower.", "The magnons are from linear spin-wave theory without anisotropy. Their stiffness is the geometric mean of three principal values that run from 3.1 to 20 meV Å².", "The remaining notes are on the crystal's structure and ground state.", "The magnetic order is undecided, since the lowest states are too close to rank with confidence.", "The gap depends on the order: in r²SCAN+U and on the same k-points, another state, with opposed spins and no net moment, has a gap that is 0.06 eV wider."]}, "run_times": {"this_property": ["r²SCAN+U single point, 13 runs (spin-polarised): from 39 s (48 atoms, 16 k-points) to 6.0 min (96 atoms, 15 k-points) on 16 vCPUs, summing to 40 min.", "UppASD, classical Heisenberg Monte Carlo temperature scan with the model's ground state and spin waves (4 spins and 20 couplings per cell, supercells of some thousands of spins): 23 s on 16 vCPUs (AMD EPYC).", "Together these used 11 vCPU-hours."]}}